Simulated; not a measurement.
{"title": "Si₂H₆(g) → Si₂H₅* + H*, at neighbouring atoms of two dimers in one row (bare Si and bare Si) on Si(001)-2×1", "sort": "dissociative adsorption", "process": "epitaxy on Si from the vapour, or its doping, pretreatment or contamination", "equation": "Si₂H₆(g) → Si₂H₅* + H*", "surface": "Si(001)-2×1: rows of dimers, eight to a cell. It is clean. The site is neighbouring atoms of two dimers in one row (Si and Si), which are bare. In the equation, * marks a group on the surface.", "molecules": ["disilane"], "series": [{"series": "dissociative adsorption, as the reaction changes (crystal: Si; face: (001)-2×1; cover of the other sites: none; at neighbouring atoms of two dimers in one row (bare Si and bare Si))", "what_changes": "the reaction", "here": "Si₂H₆(g) → Si₂H₅* + H*"}, {"series": "dissociative adsorption, as the site changes (reaction: Si₂H₆(g) → Si₂H₅* + H*; crystal: Si; face: (001)-2×1; cover of the other sites: none)", "what_changes": "the site", "here": "at neighbouring atoms of two dimers in one row (bare Si and bare Si)"}, {"series": "dissociative adsorption, as the crystal changes (reaction: Si₂H₆(g) → Si₂H₅* + H*; face: (001)-2×1; cover of the other sites: none; site: neighbouring atoms of two dimers in one row)", "what_changes": "the crystal", "here": "Si, at neighbouring atoms of two dimers in one row (bare Si and bare Si)"}, {"series": "dissociative adsorption, as the cover of the other sites changes (reaction: Si₂H₆(g) → Si₂H₅* + H*; crystal: Si; face: (001)-2×1; at neighbouring atoms of two dimers in one row (bare Si and bare Si))", "what_changes": "the cover of the other sites", "here": "none"}, {"series": "dissociative adsorption, as the site's atoms change (reaction: Si₂H₆(g) → Si₂H₅* + H*; crystal: Si; face: (001)-2×1; cover of the other sites: none; site: neighbouring atoms of two dimers in one row)", "what_changes": "the site's atoms", "here": "at neighbouring atoms of two dimers in one row (bare Si and bare Si)"}], "method": {"slab": "The slab has 7 atomic layers, and was built at the bulk's r²SCAN+rVV10 lattice constants. Its lowest two layers are held, as is the underside's ending of H. The top's reconstruction and cover were chosen, and weren't tested against others. For this record DFT relaxed all but the 64 held atoms of the slab's 144 (Si₁₁₂H₃₂), in a periodic cell of 15.37 by 15.37 Å at 90° (2.36 nm²) that is 27.5 Å high.", "dft": "Plane-wave PAW DFT in our DFT code, with a cutoff of 510 eV (around which the plane waves fade out), the single k-point (0.25, 0.25), Gaussian smearing of 0.02 eV and a dipole correction. Each gas is one molecule in a box, at the same cutoff. Structures were converged on r²SCAN+rVV10's own forces, to 0.03 eV/Å unless a doubt says otherwise, by our optimiser, in which a learned potential only chooses the next point. Each energy is then a single point with a search for lower electronic states, magnetic ones included. The values in HSE06-D3(BJ), rev-vdW-DF2 and RPBE are such single points on r²SCAN+rVV10's structures, and not those methods' own minima or saddles. RPBE has no dispersion term, so can put a state that dispersion binds, as it does a large adsorbed molecule, far too high.", "search": "Paths were searched with the potential PET-MAD (PET-MAD-S 1.6, learned from r²SCAN without spin), with D3(BJ) added. From 2 choices of reacting atoms it relaxed 141 poses with the bonds half made, tried to climb from 23 of them to saddles, and drove the bonds from 10 other starts, and found 9 paths, repeats included. 4 of the lowest paths were then tried in DFT. The record gives one that runs downhill from the gas if there is one, and otherwise the lowest, preferring those without side reactions. Each saddle has a negative curvature in DFT, and was followed down on both sides. A lower path, or another reaction altogether, may exist. Any barrier between the gas and the path's start wasn't searched for in DFT.", "zero_point_terms": "They are harmonic, from the vibrations of 15 atoms at and around the reacting bonds, with all the others held. Each is for r²SCAN+rVV10's own states, and needn't suit a method whose value is between others.", "warnings": "The optimiser's points go through the program's interface for dynamics, which can warn of a trajectory's energy whenever the search jumps to an unrelated structure. A real change of electronic state at a given structure shows against its single point, and is then listed as a doubt."}, "known_errors": ["This sort of step missed our check against measurements. Against 3 measured activation energies of hydrides' and HCl's sticking on Si(001) and Ge(001), with zero-point terms added and the lowest of our mechanisms for each, r²SCAN+rVV10 was off by 0.33 eV on average (98% of their mean size), and too low in each. On the same structures the error was 0.26 eV (77%) in HSE06-D3(BJ), 0.21 eV (62%) in rev-vdW-DF2, 0.19 eV (57%) in RPBE. An apparent activation energy of sticking is only a rough measure of the saddle's energy from the gas.", "In 94 random steps of this kind, a second search with two to four times the tries found a path more than 0.1 eV lower, or one with no barrier, in 6, where barriers averaged 1.0 eV. Six slower ones hadn't ended, and neither search can find a mechanism that wasn't among its routes.", "On our structures, mostly of non-metals, VASP's single points repeated 133 of r²SCAN+rVV10's barriers to 0.008 eV on average (1% of their mean size), and 159 reaction energies to 0.012 eV (1%). A finer k-mesh moved such values by under 0.01 eV on average (under 1%), and by 0.17 eV at most.", "Energies are electronic ones, extrapolated to no smearing, with no zero-point, thermal or entropy terms and no spin–orbit coupling. They hold for this slab and coverage, and the slab's size wasn't varied for this case."], "doubts": ["Some of these results are doubtful; see the notes after them."], "reacting_bonds": {"site_and_mechanism": "Si₂H₅ goes to a surface Si atom and H to the other", "bonds_to_form": ["Si146–Si11", "H147–Si15"], "bonds_to_break": ["Si146–H147"]}, "outcome": "One saddle was found on the path.", "values": [{"quantity": "barrier", "definition": "The energy of the saddle less that of the adsorbed complex. The path itself starts 0.06 eV above the latter, and no barrier between those two was calculated.", "eV": {"r²SCAN+rVV10": 0.12, "HSE06-D3(BJ)": 0.21, "rev-vdW-DF2": 0.19, "RPBE": 0.11}, "agreement": "The slab's 3 methods with dispersion span 0.09 eV, or 75% of r²SCAN+rVV10's value.", "zero_point_term_to_add_eV": {"r²SCAN+rVV10": -0.04}}, {"quantity": "saddle's energy from the gas", "definition": "The energy of the saddle less that of the reactants apart. It's negative where the saddle lies below the gas's level.", "eV": {"r²SCAN+rVV10": -0.51, "HSE06-D3(BJ)": -0.62, "rev-vdW-DF2": -0.42, "RPBE": 0.25}, "agreement": "The slab's 3 methods with dispersion agree on the sign, and span 0.20 eV, or 39% of r²SCAN+rVV10's value. RPBE, without dispersion, has the opposite sign to r²SCAN+rVV10.", "zero_point_term_to_add_eV": {"r²SCAN+rVV10": -0.01}}, {"quantity": "reverse barrier", "definition": "The energy of the saddle less that of the path's end.", "eV": {"r²SCAN+rVV10": 1.71, "HSE06-D3(BJ)": 1.69, "rev-vdW-DF2": 1.58, "RPBE": 1.64}, "agreement": "The slab's 3 methods with dispersion span 0.13 eV, or 8% of r²SCAN+rVV10's value.", "zero_point_term_to_add_eV": {"r²SCAN+rVV10": -0.05}}, {"quantity": "largest rise", "definition": "Each method's own largest rise from one state to a later one, between the reactants and the products, among the states that it calculated. In r²SCAN+rVV10 it's from the adsorbed complex to the saddle.", "eV": {"r²SCAN+rVV10": 0.12, "HSE06-D3(BJ)": 0.21, "rev-vdW-DF2": 0.19, "RPBE": 0.25}, "agreement": "The slab's 3 methods with dispersion span 0.09 eV, or 75% of r²SCAN+rVV10's value.", "zero_point_term_to_add_eV": {"r²SCAN+rVV10": -0.04}}, {"quantity": "adsorption energy", "definition": "The energy of the adsorbed complex less that of the reactants apart. It's negative where the gas binds, before it reacts. Only places near the reacting sites were searched.", "eV": {"r²SCAN+rVV10": -0.63, "HSE06-D3(BJ)": -0.83, "rev-vdW-DF2": -0.61, "RPBE": 0.13}, "agreement": "The slab's 3 methods with dispersion agree on the sign, and span 0.22 eV, or 35% of r²SCAN+rVV10's value. RPBE, without dispersion, has the opposite sign to r²SCAN+rVV10.", "zero_point_term_to_add_eV": {"r²SCAN+rVV10": 0.02}}, {"quantity": "reaction energy", "definition": "The energy of the path's end less that of the reactants apart. It's negative where the step releases energy. The product is the minimum in which this path ends, and may not be the lowest.", "eV": {"r²SCAN+rVV10": -2.22, "HSE06-D3(BJ)": -2.3, "rev-vdW-DF2": -2.0, "RPBE": -1.39}, "agreement": "The slab's 3 methods with dispersion agree on the sign, and span 0.30 eV, or 14% of r²SCAN+rVV10's value. RPBE, without dispersion, has the same sign as r²SCAN+rVV10.", "zero_point_term_to_add_eV": {"r²SCAN+rVV10": 0.03}}, {"quantity": "reaction energy to the lowest product found", "definition": "The same equation's energy, to the lowest product of a separate search over sites and conformers, which a learned potential proposed and DFT relaxed. No path to that product was calculated. This case's series take this value. Its route or site, before it relaxed: Si₂H₅ goes to a surface Si atom and H to the other. In it Si11 is bonded to Si146, Si23, Si27 and Si12; Si15 is bonded to H147, Si27, Si31 and Si16; Si146 is bonded to H149, H148, Si11 and Si145; H147 is bonded to Si15. It's the lower of the two in r²SCAN+rVV10, but in RPBE the product of the plain reaction energy lies lower. It has unpaired, opposed spins, unlike the path's end.", "eV": {"r²SCAN+rVV10": -2.43, "HSE06-D3(BJ)": -2.53, "rev-vdW-DF2": -2.02, "RPBE": -1.33}, "agreement": "The slab's 3 methods with dispersion agree on the sign, and span 0.51 eV, or 21% of r²SCAN+rVV10's value. RPBE, without dispersion, has the same sign as r²SCAN+rVV10."}], "rate_constants": {"about": "log₁₀ of rates in s⁻¹ over one saddle at one site, by harmonic transition-state theory. Each takes its method's energies, and r²SCAN+rVV10's quantum vibrations of the atoms that the zero-point terms cover, with those under 50 cm⁻¹ raised to that. The spread is that of the methods with dispersion. It isn't the whole error, since tunnelling, other paths, anharmonic motion and the other atoms' entropy are left out. None is given where a barrier is too low for the theory, or from a molecule that the method binds by under 3kT. They haven't been checked against measurements, and aren't rates of growth or etching.", "tables": [{"of": "From the gas over the saddle. It's for a free site and an ideal gas at 1 Torr, and holds while adsorbed molecules mostly desorb again. None is given where they would mostly fill the site.", "rates": [{"celsius": 400, "log10_per_second": {"r²SCAN+rVV10": 4.4, "HSE06-D3(BJ)": null, "rev-vdW-DF2": 3.7, "RPBE": -1.3}}, {"celsius": 600, "log10_per_second": {"r²SCAN+rVV10": 3.6, "HSE06-D3(BJ)": 4.3, "rev-vdW-DF2": 3.1, "RPBE": -0.7}, "spread_in_decades": 1.2}, {"celsius": 800, "log10_per_second": {"r²SCAN+rVV10": 3.2, "HSE06-D3(BJ)": 3.7, "rev-vdW-DF2": 2.8, "RPBE": -0.4}, "spread_in_decades": 0.9}, {"celsius": 1000, "log10_per_second": {"r²SCAN+rVV10": 2.9, "HSE06-D3(BJ)": 3.4, "rev-vdW-DF2": 2.6, "RPBE": -0.1}, "spread_in_decades": 0.8}]}, {"of": "From the adsorbed complex over the saddle. The molecule can desorb instead, so this doesn't rank gases by how readily they react.", "rates": [{"celsius": 400, "log10_per_second": {"r²SCAN+rVV10": 10.8, "HSE06-D3(BJ)": 10.1, "rev-vdW-DF2": 10.3, "RPBE": null}, "spread_in_decades": 0.7}, {"celsius": 600, "log10_per_second": {"r²SCAN+rVV10": 10.9, "HSE06-D3(BJ)": 10.4, "rev-vdW-DF2": 10.6, "RPBE": null}, "spread_in_decades": 0.5}, {"celsius": 800, "log10_per_second": {"r²SCAN+rVV10": 11.0, "HSE06-D3(BJ)": 10.6, "rev-vdW-DF2": 10.7, "RPBE": null}, "spread_in_decades": 0.4}, {"celsius": 1000, "log10_per_second": {"r²SCAN+rVV10": 11.1, "HSE06-D3(BJ)": 10.7, "rev-vdW-DF2": 10.8, "RPBE": null}, "spread_in_decades": 0.4}]}, {"of": "Backwards from the path's end over the saddle.", "rates": [{"celsius": 400, "log10_per_second": {"r²SCAN+rVV10": -0.1, "HSE06-D3(BJ)": 0.0, "rev-vdW-DF2": 0.9, "RPBE": 0.4}, "spread_in_decades": 1.0}, {"celsius": 600, "log10_per_second": {"r²SCAN+rVV10": 2.7, "HSE06-D3(BJ)": 2.9, "rev-vdW-DF2": 3.5, "RPBE": 3.2}, "spread_in_decades": 0.8}, {"celsius": 800, "log10_per_second": {"r²SCAN+rVV10": 4.6, "HSE06-D3(BJ)": 4.7, "rev-vdW-DF2": 5.2, "RPBE": 4.9}, "spread_in_decades": 0.6}, {"celsius": 1000, "log10_per_second": {"r²SCAN+rVV10": 5.8, "HSE06-D3(BJ)": 5.9, "rev-vdW-DF2": 6.3, "RPBE": 6.1}, "spread_in_decades": 0.5}]}]}, "notes": ["HSE06-D3(BJ)'s values are less sure, since the program warned of the surface before the step, the saddle, the path's end and the adsorbed complex (dispersion reference change)."], "states": {"about": "All of these are r²SCAN+rVV10's, unless a key names another method. An atom's number is its place in the cell, and a bonded neighbour is any atom within about 1.3 times the sum of the covalent radii, which at a saddle can be a mere contact. Energies count from the surface before the step, with any arriving gas far away. An imaginary wavenumber is from DFT's curvature along a direction that the optimiser's model gave, so its size is a lower limit. Stiff vibrations are the harmonic ones above 1300 cm⁻¹, of the atoms around the reacting bonds alone. Bader's charges are left out where their basins were doubtful, and on a slab with covalent bonds between like atoms, where their signs can mislead. Löwdin's are on another scale, and are too positive by the electrons that their orbitals miss, as their mean shows. A slab's gap and edges are those of the whole thin slab at its k-points, surface states and underside included, so they aren't the material's own. Those points omit Γ, so they can overstate even the slab's gap, and serve only to compare states. Where a molecule has no bound empty level, its LUMO is a state of its box. The dipole is the whole cell's, and is positive where its positive end is on top.", "in_order": [{"state": "the surface before the step", "is": "a minimum", "bonded_neighbours_Å": {"Si11": "Si12 2.34, Si23 2.39, Si27 2.39", "Si15": "Si27 2.33, Si31 2.33, Si16 2.34"}, "loewdin_charges_e": {"Si11": -0.12, "Si15": 0.24, "mean of all atoms": 0.04}, "gap_eV": {"r²SCAN+rVV10": 0.58, "HSE06-D3(BJ)": 0.96}, "band_edges_from_the_vacuum_eV": {"r²SCAN+rVV10": {"highest_filled": -5.34, "lowest_empty": -4.76}, "HSE06-D3(BJ)": {"highest_filled": -5.51, "lowest_empty": -4.55}}, "dipole_e_Å": -0.33}, {"state": "the arriving gas", "is": "a molecule of Si₂H₆", "lengths_Å": {"Si146–H147": 1.48}, "stiff_vibrations_per_cm": [2209, 2214, 2215, 2216, 2224, 2225], "bonded_neighbours_Å": {"Si146": "H149 1.48, H148 1.48, H147 1.48, Si145 2.34", "H147": "Si146 1.48"}, "loewdin_charges_e": {"Si146": 0.4, "H147": -0.07, "mean of all atoms": 0.05}, "homo_lumo_gap_eV": {"r²SCAN+rVV10": 7.19, "HSE06-D3(BJ)": 7.45}}, {"state": "the adsorbed complex", "is": "a minimum off the path, the lowest that was found with the gas whole, which may lie at another site", "energy_eV": -0.63, "lengths_Å": {"Si146–H147": 1.56, "H147–Si15": 1.79, "Si146–Si15": 3.12}, "stiff_vibrations_per_cm": [1829, 2211, 2220, 2227, 2229, 2250], "bonded_neighbours_Å": {"Si15": "H147 1.79, Si31 2.35, Si27 2.35, Si16 2.40", "Si146": "H148 1.48, H149 1.48, H147 1.56, Si145 2.34", "H147": "Si146 1.56, Si15 1.79"}, "loewdin_charges_e": {"Si15": 0.24, "Si146": 0.5, "H147": -0.08, "mean of all atoms": 0.04}, "gap_eV": {"r²SCAN+rVV10": 0.61, "HSE06-D3(BJ)": 0.99}, "dipole_e_Å": 0.04}, {"state": "the path's start", "is": "a minimum", "energy_eV": -0.57, "lengths_Å": {"Si146–Si11": 3.48, "H147–Si15": 2.87, "Si146–H147": 1.48}, "other_bonds_since_the_reactants": "Si12–H151 formed"}, {"state": "the saddle", "is": "a saddle", "energy_eV": -0.51, "lengths_Å": {"Si146–Si11": 2.98, "H147–Si15": 1.83, "Si146–H147": 1.62}, "angles_deg": {"H147–Si146–Si11": 72, "Si146–H147–Si15": 151}, "imaginary_wavenumber_per_cm": 81, "stiff_vibrations_per_cm": [1413, 1684, 2151, 2177, 2208, 2220], "bonded_neighbours_Å": {"Si11": "Si27 2.34, Si23 2.39, Si12 2.39", "Si15": "H147 1.83, Si27 2.34, Si31 2.37, Si16 2.40", "Si146": "H148 1.48, H149 1.49, H147 1.62, Si145 2.33", "H147": "Si146 1.62, Si15 1.83"}, "loewdin_charges_e": {"Si11": -0.14, "Si15": 0.22, "Si146": 0.4, "H147": -0.09, "mean of all atoms": 0.04}, "gap_eV": {"r²SCAN+rVV10": 0.63, "HSE06-D3(BJ)": 1.0}, "dipole_e_Å": 0.01, "other_bonds_since_the_reactants": "Si12–H151 formed"}, {"state": "the path's end", "is": "a minimum", "energy_eV": -2.22, "lengths_Å": {"Si146–Si11": 2.35, "H147–Si15": 1.5, "Si146–H147": 4.0}, "stiff_vibrations_per_cm": [1683, 2141, 2196, 2215, 2225, 2247], "bonded_neighbours_Å": {"Si11": "Si146 2.35, Si23 2.35, Si27 2.36, Si12 2.39", "Si15": "H147 1.50, Si27 2.36, Si31 2.37, Si16 2.45", "Si146": "H149 1.48, H148 1.49, Si145 2.34, Si11 2.35", "H147": "Si15 1.50"}, "loewdin_charges_e": {"Si11": 0.01, "Si15": 0.15, "Si146": 0.28, "H147": -0.06, "mean of all atoms": 0.04}, "gap_eV": {"r²SCAN+rVV10": 0.51, "HSE06-D3(BJ)": 0.86}, "dipole_e_Å": 0.13, "other_bonds_since_the_reactants": "Si12–H151 formed"}]}, "structures": {"about": "Positions in Å of the reacting groups and the atoms that hold them, with the vacuum along +z. The slab is periodic in its plane, so two bonded atoms may be printed a cell apart. The minima and saddles are r²SCAN+rVV10's.", "the path's start": "Si11 8.29 7.67 15.25; Si12 10.62 7.71 14.69; Si15 8.69 11.51 14.55; Si16 10.93 11.52 15.26; Si23 7.79 5.86 13.79; Si27 7.79 9.50 13.80; Si31 7.80 13.54 13.81; Si145 10.75 7.75 17.65; Si146 9.12 9.34 18.19; H147 8.56 10.06 17.02; H148 8.05 8.61 18.92; H149 9.75 10.33 19.10; H150 10.28 6.34 17.64; H151 11.39 7.97 16.23; H152 12.00 7.85 18.44", "the saddle": "Si11 8.32 7.82 15.09; Si12 10.67 7.74 14.67; Si15 8.62 11.45 14.74; Si16 10.96 11.47 15.28; Si23 7.77 5.87 13.83; Si27 7.81 9.57 13.62; Si31 7.80 13.50 13.88; Si145 10.36 8.13 17.61; Si146 8.52 9.57 17.50; H147 8.14 10.50 16.23; H148 7.35 8.92 18.12; H149 8.88 10.75 18.34; H150 9.90 6.72 17.73; H151 11.22 8.10 16.29; H152 11.46 8.42 18.57", "the path's end": "Si11 8.40 7.70 14.91; Si12 10.78 7.71 14.62; Si15 8.48 11.54 15.02; Si16 10.91 11.51 15.32; Si23 7.77 5.77 13.73; Si27 7.79 9.67 13.76; Si31 7.83 13.47 13.82; Si145 10.56 7.53 17.74; Si146 8.27 7.64 17.25; H147 7.82 11.51 16.36; H148 7.59 6.42 17.78; H149 7.68 8.86 17.86; H150 11.09 6.20 18.10; H151 11.26 7.78 16.34; H152 11.17 8.60 18.56"}, "notes_on_the_results": {"doubts": ["The program warned of the lowest product in HSE06-D3(BJ) (dispersion reference change)."]}, "run_times": ["relaxations with the learned potential PET-MAD and D3(BJ) (144 atoms): 34 s on 8 vCPUs (AMD EPYC).", "r²SCAN+rVV10 relaxation in our DFT code, with the learned potential PET-MAD choosing the steps, 14 runs (144 to 152 atoms): 44 to 601 s each on 16 vCPUs (AMD EPYC, Intel Xeon).", "r²SCAN+rVV10 single point in our DFT code, with a search for lower electronic states, 17 runs (144 to 152 atoms): 110 to 744 s each on 16 vCPUs (AMD EPYC, AMD EPYC 9755, Intel Xeon 6975P-C).", "search for the step's paths with the learned potential PET-MAD and D3(BJ) (152 atoms): 3,343 s on 16 vCPUs (Intel Xeon).", "r²SCAN+rVV10 relaxation of a molecule in our DFT code, with the learned potential PET-MAD choosing the steps (8 atoms): 16 s on 8 vCPUs (AMD EPYC).", "r²SCAN+rVV10 single point of a molecule in our DFT code, with a search for lower electronic states (8 atoms): 25 s on 8 vCPUs (AMD EPYC).", "r²SCAN+rVV10 search for saddles and their ends in our DFT code, with the learned potential PET-MAD choosing the steps (152 atoms): 972 s on 16 vCPUs (AMD EPYC).", "search for the lowest product with the learned potential PET-MAD and D3(BJ) (152 atoms): 377 s on 16 vCPUs (AMD EPYC).", "rev-vdW-DF2 single point in our DFT code, with a search for lower electronic states, 2 runs (144 to 152 atoms): 59 to 314 s each on 16 vCPUs (AMD EPYC, AMD EPYC 9755).", "RPBE single point in our DFT code, with a search for lower electronic states, 2 runs (144 to 152 atoms): 51 to 237 s each on 16 vCPUs (AMD EPYC, AMD EPYC 9755).", "HSE06-D3(BJ) single point in our DFT code, with a search for lower electronic states (152 atoms): 28 s on one H100.", "rev-vdW-DF2 single point of a molecule in our DFT code, with a search for lower electronic states (8 atoms): 11 s on 8 vCPUs (AMD EPYC).", "RPBE single point of a molecule in our DFT code, with a search for lower electronic states (8 atoms): 6 s on 8 vCPUs (AMD EPYC).", "HSE06-D3(BJ) single point of a molecule in our DFT code, with a search for lower electronic states (8 atoms): 13 s on 8 vCPUs (AMD EPYC).", "HSE06-D3(BJ) single point in our DFT code, with a search for lower electronic states (144 atoms): 22 s on one H200.", "rev-vdW-DF2 single points on 3 structures in our DFT code, with a search for lower electronic states (152 atoms): 181 s on 16 vCPUs (AMD EPYC).", "RPBE single points on 3 structures in our DFT code, with a search for lower electronic states (152 atoms): 167 s on 16 vCPUs (AMD EPYC).", "HSE06-D3(BJ) single points on 3 structures in our DFT code, with a search for lower electronic states (152 atoms): 67 s on one H200.", "r²SCAN+rVV10 force constants by finite differences in our DFT code, 4 runs (144 to 152 atoms): 400 to 1,026 s each on 16 vCPUs (AMD EPYC).", "r²SCAN+rVV10 force constants by finite differences in our DFT code (8 atoms): 80 s on 8 vCPUs (AMD EPYC)."]}